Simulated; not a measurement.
{"what": "the Si 2p and O 1s XPS lines at a defect", "defect": "Si in place of C (an antisite)", "place": "2.0 Å into the 4H-SiC from interface 2, 4H-SiC(11-20) under SiO₂", "stack": "SiO₂ on 4H-SiC(11-20)", "series": ["XPS lines: Si on the C site of 4H-SiC in a stack of SiO₂ on 4H-SiC(11-20), by its depth at interface 2, 4H-SiC(11-20) under SiO₂"], "model": "The clean cell has 247 atoms and is 10.7 × 10.1 Å in the plane. It repeats 15 Å of 4H-SiC and 11 Å of amorphous SiO₂, with no vacuum. In the plane the 4H-SiC has r²SCAN's lattice constant (a = 3.078 Å). The film is one small, fully bonded network of about 2.2 g/cm³, which stands in for the glass. Interface 1 has seven Si–O, four C–Si and three C–O bonds to the film. Interface 2 has seven Si–O, five C–Si and two C–O bonds to the film. The cell is one of 48 networks that were annealed by switching bonds under a model of springs, with four H atoms on chosen sorts of site. The learned potential PET-MAD relaxed the lowest, and r²SCAN chose among eight for a low energy, a clean gap, a small field in the channel and a usual density. The cell was aged until 47 anneals and pushes with PET-MAD proposed nothing that r²SCAN put 0.01 eV lower. r²SCAN then relaxed its atoms and its period. A real interface has many local structures, and this is only one.", "method": "XPS binding energies by ΔSCF in VASP 6.6.1, with plane waves to 420 eV and PAW potentials, in the screened hybrid HSE06, the meta-GGA r²SCAN and the GGA PBEsol, each self-consistent. A binding energy is the total energy with one core electron taken from one atom, less the ground state's, with the atoms held. The valence electrons relax about the hole. The hole is spherical and has no spin, and the other core electrons are frozen, so there are no multiplets, spin–orbit splittings, satellites or widths. The structures were relaxed beforehand in our DFT code's HSE06. The runs have the one k-point (¼, ¼, ¼). The electron leaves the cell, and the hole's periodic images are removed by this study's own solution of Komsa and Pasquarello's model, with the layers' calculated optical permittivities. That leaves a lone hole at its nearest interface, with the thick layer on each side going on for ever, and with any layer of under 8.5 Å between them as it is. No layer has free carriers. The defect has the lowest form that a search found near its site, from starts that were built by rule or proposed by learned potentials. It's named as it was built, and its bonds show what it became. Only a few of the added and near atoms have a hole. Most near ones were picked for a bond to an added atom or for the largest change of their potential in our DFT code, so they aren't typical. Each charge has the spin that a search for lower electronic states found in our DFT code, and keeps it with the hole. Of the charges that stayed at the defect, those given are up to three that HSE06 has lowest as the Fermi level crosses the gap of 4H-SiC, with the one at its top, and the neutral one of a bare O vacancy. None under −4 was tried, and those over +4 only for some impurities and added protons. The defect's own images are removed by that model too, with static permittivities, and its cell is lined up with the clean stack at the far atoms. The PAW files are C, H, O and Si_GW. VASP's warning from BRMIX comes once, as a charged cell's run starts from neutral atoms' densities, and is harmless there. Where mixing didn't settle, a run went on by direct minimisation, and any error from FEXCP is that first try's.", "known_errors": "Against measurements, this study's HSE06 values (r²SCAN's at metals) were off on average by 0.32 eV (28.4%) in 55 shifts of atoms at interfaces or defects (with the right sign in 50 of the 51 of 0.3 eV or more), 0.33 eV (12.1%) in 16 shifts between layers (with the right sign in 16 of the 16 of 0.3 eV or more) and 0.42 eV (42% of a typical shift of 1 eV) in 38 lines counted from another element's or from a metal's Fermi level. Our marks are 25% with nine right signs in ten for each of the first two groups, and 0.5 eV for the third. By those, the first misses. Without GeO₂'s values, whose miss led us to change Ge's PAW file, the first group was 0.29 eV (26.6%) off, and the first misses. 49 more measured values have no calculated one. A measured peak's assignment to a bonding is itself often inferred, and some were measured on another shell, as Ga's and Ge's 3d. Of the shifts in the first two groups, Si's 36 were 0.20 eV (10.8%) off; O's 12 were 0.50 eV (32.1%) off. As a test of the frozen core, HSE06's shifts between gas molecules were set against all-electron ΔSCF in PySCF: Si 2p was, on average over 5 shifts, 0.26 eV (12%) too large; O 1s was, on average over 15 shifts, 0.02 eV (1%) off. In r²SCAN, a cell of twice the area moved six shifts in three clean stacks by up to 0.04 eV (4% of a shift of 1 eV), and a 4 × 4 mesh of k-points by up to 0.01. A shift between two layers includes this model's interface dipole. Its error can only be judged from the band offsets, which have the functional's own error too. Over this study's defects the size checks average 0.02, 0.03 and 0.07 eV at charges 0, ±1 and ±2 (about 9, 3 and 6% of the initial-state changes), though far-reaching forms have none. At ±3 and ±4, where few have one, the correction for the defect's images averages 0.4 eV (25%). No higher charge has one, so those are the least sure. ", "notes": ["With the defect in charge +2, Si15 lies 2.7 Å from its own site in the clean stack; O214 lies 2.3 Å from its own site in the clean stack; Si248 lies 2.5 Å from the site of C32, on which it was put; 8 bonds beyond the defect's own atoms have formed or broken, so the changes include a rearrangement of the stack."], "conventions": "A shift is positive where the binding energy is higher, and counts from a layer's mean line in the clean stack: Si 2p from that of the 4H-SiC and O 1s from that of the amorphous SiO₂. A mean line is that of the layer's regular inner atoms, with their mean initial state and the mean screening of up to three of them. A shift's initial-state part is that of the core's Kohn–Sham level in the ground state, and its final-state part is the rest, which comes from how the hole is screened. Each binding energy is calculated as a difference from the same line in a gas, and put on an absolute scale by the measured Si 2p at 107.3 eV in SiH₄ (as given in Ozaki, arXiv:1607.05544, 2016) and O 1s at 539.9 eV in H₂O (as given in Huang, J. Chem. Theory Comput., 20, 7990, 2024). A shift uses no measured value. The valence edge of 4H-SiC is its bulk's, at the layer's middle in the clean stack, in each functional's own bands, and a crystal's includes spin–orbit coupling. Its distance from this cell's last filled level is our DFT code's, with r²SCAN's for PBEsol. A measurement from the Fermi level is higher by that level's height over the edge. An IAO charge is an atom's charge in our DFT code's intrinsic atomic orbitals, in HSE06, without the hole. Atoms keep their numbers in the clean stack. A depth counts from the plane that divides two layers, which an interface's own atoms can lie on either side of. Both interfaces are 4H-SiC(11-20) under SiO₂. Added atoms follow the last. A change is an atom's binding energy with the defect, less its own in the clean stack. Places in Å count from the defect's centre, with z across the layers. In the model of the images the defect is three Gaussian charges of either sign, at that centre and 4 Å above and below it, which add up to its own and are fitted to the far atoms' levels. A size check is what a cell of twice the area, relaxed again, would add to a line's initial-state part, going by the potential at that atom in our DFT code's HSE06. The values don't include it.", "mean_lines_of_the_clean_stack": [{"line": "Si 2p", "layer": "4H-SiC", "inner_atoms": 48, "of_which_a_hole_counts_in_the_mean": 1, "shift_eV": "the zero", "Si 2p binding energy from the valence edge of 4H-SiC, eV": {"HSE06": 99.23, "r²SCAN": 99.61, "PBEsol": 99.81}, "standard_deviation_of_their_initial_state_shifts_in_PBEsol_eV": 0.04, "slope_of_the_layer's_initial_state_shifts_along_z_in_PBEsol_eV_per_nm": -0.04, "part of the line that is screening by the other layers, in the continuum model, eV": 0.04}, {"line": "Si 2p", "layer": "amorphous SiO₂", "inner_atoms": 14, "of_which_a_hole_counts_in_the_mean": 3, "shift_eV": {"HSE06": 2.46, "r²SCAN": 2.53, "PBEsol": 2.36}, "Si 2p binding energy from the valence edge of 4H-SiC, eV": {"HSE06": 101.69, "r²SCAN": 102.14, "PBEsol": 102.17}, "standard_deviation_of_their_initial_state_shifts_in_PBEsol_eV": 0.17, "slope_of_the_layer's_initial_state_shifts_along_z_in_PBEsol_eV_per_nm": -0.17, "part of the line that is screening by the other layers, in the continuum model, eV": -0.17}, {"line": "O 1s", "layer": "amorphous SiO₂", "inner_atoms": 26, "of_which_a_hole_counts_in_the_mean": 3, "shift_eV": "the zero", "O 1s binding energy from the valence edge of 4H-SiC, eV": {"HSE06": 530.8, "r²SCAN": 531.32, "PBEsol": 531.57}, "standard_deviation_of_their_initial_state_shifts_in_PBEsol_eV": 0.13, "slope_of_the_layer's_initial_state_shifts_along_z_in_PBEsol_eV_per_nm": -0.17, "part of the line that is screening by the other layers, in the continuum model, eV": -0.19}], "the_same_atoms_in_the_clean_stack": [{"atom": "Si15", "place": "0.7 Å into the 4H-SiC from interface 2", "bonds_angstrom": {"O235": 1.634, "C32": 1.867, "C14": 1.87, "C16": 1.914}, "iao_charge": 1.26, "Si 2p shift, eV": {"HSE06": 0.56, "r²SCAN": 0.57, "PBEsol": 0.52}, "parts_of_PBEsol's_shift_eV": {"initial_state": 0.22, "final_state": 0.3}}, {"atom": "O214", "place": "0.7 Å into the amorphous SiO₂ from interface 2", "bonds_angstrom": {"C14": 1.449, "Si178": 1.645}, "bond_angles_degrees": [139], "iao_charge": -0.66, "O 1s shift, eV": {"HSE06": -0.54, "r²SCAN": -0.55, "PBEsol": -0.51}, "parts_of_PBEsol's_shift_eV": {"initial_state": 0.59, "final_state": -1.1}}], "with_the_defect": [{"charge": "+2", "net_spin_moment_mu_B": 0, "Fermi levels at which our DFT code's HSE06 has it lowest of the charges that stayed at the defect, in eV over the valence edge of 4H-SiC where that layer comes nearest, in a gap of 3.13 eV": [0.0, 0.93], "place": "0.3 Å into the 4H-SiC from interface 2", "new_bonds_angstrom": {"C14–Si248": 1.71, "Si15–Si166": 2.31, "Si15–O214": 1.79, "Si15–O247": 1.76, "C16–Si248": 1.88, "Si166–O246": 2.12, "O214–Si248": 1.77, "O235–Si248": 1.6}, "broken_bonds_angstrom": {"C14–Si15": 4.16, "C14–O214": 3.08, "Si15–O235": 3.42, "C16–Si166": 3.89}, "atoms_with_a_hole": [{"atom": "Si248", "which": "added", "place": "0.3 Å into the 4H-SiC from interface 2", "bonds_angstrom": {"O235": 1.602, "C14": 1.711, "O214": 1.772, "C16": 1.885}, "iao_charge": 1.37, "Si 2p shift, eV": {"HSE06": 1.67, "r²SCAN": 1.68, "PBEsol": 1.54}, "parts_of_PBEsol's_shift_eV": {"initial_state": 1.19, "final_state": 0.35}, "size_check_eV": 0.03}, {"atom": "Si15", "which": "2.6 Å from the defect's centre", "place": "0.8 Å into the amorphous SiO₂ from interface 2", "bonds_angstrom": {"O247": 1.764, "O214": 1.789, "C16": 1.807, "Si166": 2.309}, "iao_charge": 0.99, "Si 2p shift, eV": {"HSE06": 2.3, "r²SCAN": 2.22, "PBEsol": 2.06}, "parts_of_PBEsol's_shift_eV": {"initial_state": 1.74, "final_state": 0.32}, "change_eV": {"HSE06": 1.75, "r²SCAN": 1.65, "PBEsol": 1.55}, "parts_of_PBEsol's_change_eV": {"initial_state": 1.52, "final_state": 0.03}, "size_check_eV": 0.11}, {"atom": "O214", "which": "bonded to the added Si", "place": "1.3 Å into the amorphous SiO₂ from interface 2", "bonds_angstrom": {"Si178": 1.672, "Si248": 1.772, "Si15": 1.789}, "bond_angles_degrees": [95, 121, 139], "iao_charge": -0.85, "O 1s shift, eV": {"HSE06": 1.89, "r²SCAN": 1.86, "PBEsol": 1.72}, "parts_of_PBEsol's_shift_eV": {"initial_state": 2.7, "final_state": -0.98}, "change_eV": {"HSE06": 2.42, "r²SCAN": 2.41, "PBEsol": 2.24}, "parts_of_PBEsol's_change_eV": {"initial_state": 2.11, "final_state": 0.13}, "size_check_eV": 0.05}], "near_atoms_angstrom": {"Si248": [0.0, 0.0, 0.0], "O235": [1.11, -1.16, -0.08], "C14": [-1.45, -0.8, 0.44], "O214": [0.36, 0.58, -1.63], "C16": [0.45, 1.74, 0.56], "Si15": [1.11, 2.11, -1.09], "Si9": [-1.29, 2.47, 0.52], "H164": [-1.88, 2.01, -0.75], "Si27": [-2.19, -0.14, 1.92], "Si13": [-1.3, -2.61, 0.41], "Si175": [2.23, -2.0, -0.85], "Si178": [-0.23, 0.42, -3.19], "Si29": [1.37, 2.39, 2.03], "C28": [-2.2, 1.77, 1.97], "O226": [-0.55, -3.42, -0.87], "Si31": [1.48, -2.64, 2.01], "Si47": [0.49, -0.12, 3.6]}, "PBEsol's initial-state changes of the near atoms' lines, with no hole, eV": {"O235 1s": 0.84, "C14 1s": -1.97, "O214 1s": 2.11, "C16 1s": 0.49, "Si15 2p": 1.52, "Si9 2p": 0.98, "Si27 2p": 0.22, "Si13 2p": 0.42, "Si175 2p": 0.9, "Si178 2p": 1.59, "Si29 2p": 0.57, "C28 1s": 0.78, "O226 1s": 0.56, "Si31 2p": 1.26, "Si47 2p": 1.22}}, {"charge": "0", "net_spin_moment_mu_B": 0, "Fermi levels at which our DFT code's HSE06 has it lowest of the charges that stayed at the defect, in eV over the valence edge of 4H-SiC where that layer comes nearest, in a gap of 3.13 eV": [0.94, 3.13], "place": "2.0 Å into the 4H-SiC from interface 2", "new_bonds_angstrom": {"C14–Si248": 1.98, "Si15–O214": 1.62, "Si19–Si248": 2.32, "Si31–Si248": 2.18, "Si47–Si248": 2.18}, "broken_bonds_angstrom": {"C14–O214": 2.68}, "atoms_with_a_hole": [{"atom": "Si248", "which": "added", "place": "2.0 Å into the 4H-SiC from interface 2", "bonds_angstrom": {"C14": 1.982, "Si47": 2.176, "Si31": 2.176, "Si19": 2.324}, "iao_charge": 0.07, "Si 2p shift, eV": {"HSE06": -1.75, "r²SCAN": -1.81, "PBEsol": -1.6}, "parts_of_PBEsol's_shift_eV": {"initial_state": -1.24, "final_state": -0.36}, "size_check_eV": -0.03}, {"atom": "Si15", "which": "2.6 Å from the defect's centre", "place": "0.2 Å into the amorphous SiO₂ from interface 2", "bonds_angstrom": {"O214": 1.618, "O235": 1.623, "C14": 1.783, "C16": 1.908}, "iao_charge": 1.43, "Si 2p shift, eV": {"HSE06": 0.71, "r²SCAN": 0.73, "PBEsol": 0.63}, "parts_of_PBEsol's_shift_eV": {"initial_state": 0.12, "final_state": 0.51}, "change_eV": {"HSE06": 0.15, "r²SCAN": 0.16, "PBEsol": 0.11}, "parts_of_PBEsol's_change_eV": {"initial_state": -0.1, "final_state": 0.21}, "size_check_eV": 0.02}, {"atom": "O214", "which": "4.1 Å from the defect's centre", "place": "1.4 Å into the amorphous SiO₂ from interface 2", "bonds_angstrom": {"Si178": 1.606, "Si15": 1.618}, "bond_angles_degrees": [116], "iao_charge": -0.92, "O 1s shift, eV": {"HSE06": -0.83, "r²SCAN": -0.85, "PBEsol": -0.87}, "parts_of_PBEsol's_shift_eV": {"initial_state": -0.26, "final_state": -0.61}, "change_eV": {"HSE06": -0.3, "r²SCAN": -0.29, "PBEsol": -0.35}, "parts_of_PBEsol's_change_eV": {"initial_state": -0.85, "final_state": 0.5}, "size_check_eV": 0.02}], "near_atoms_angstrom": {"Si248": [0.0, 0.0, 0.0], "C14": [-1.78, -0.13, -0.87], "Si47": [-0.6, 0.7, 1.97], "Si31": [0.47, -2.11, 0.23], "Si19": [2.23, 0.66, 0.07], "Si15": [-1.08, 0.84, -2.19], "O235": [0.15, -0.1, -2.69], "C24": [-1.33, -2.65, 0.3], "C46": [-2.32, -0.01, 1.91], "Si27": [-3.05, 0.61, 0.31], "C48": [-0.48, 2.57, 1.73], "Si29": [0.42, 3.11, 0.05], "Si13": [-2.16, -1.96, -1.23], "C12": [1.51, -2.46, -1.33], "C16": [-0.56, 2.62, -1.75], "Si175": [1.29, -1.23, -2.78], "C20": [2.22, 2.53, 0.18], "O214": [-2.16, 0.7, -3.39]}, "PBEsol's initial-state changes of the near atoms' lines, with no hole, eV": {"C14 1s": -1.42, "Si47 2p": -0.62, "Si31 2p": -0.5, "Si19 2p": -0.02, "Si15 2p": -0.1, "O235 1s": -0.14, "C24 1s": -0.3, "C46 1s": -0.43, "Si27 2p": -0.1, "C48 1s": 0.11, "Si29 2p": 0.41, "Si13 2p": 0.11, "C12 1s": 0.15, "C16 1s": 0.27, "Si175 2p": 0.12, "C20 1s": 0.08}}], "agreement_of_the_functionals_on_the_changes": {"margin": 0.1, "all methods": {"on_each_atom's_sign": {"agree": 4, "disagree": 0}, "on_each_pair's_order": {"agree": 6, "disagree": 0}}, "r²SCAN against HSE06": {"on_each_atom's_sign": {"agree": 4, "disagree": 0}, "on_each_pair's_order": {"agree": 6, "disagree": 0}, "mean_difference": -0.0225, "mean_absolute_difference_as_percent_of_the_mean_size": 2.8, "mean_absolute_difference_in_changes_between_atoms_as_percent_of_their_mean_size": 3.6}, "PBEsol against HSE06": {"on_each_atom's_sign": {"agree": 4, "disagree": 0}, "on_each_pair's_order": {"agree": 6, "disagree": 0}, "mean_difference": -0.117, "mean_absolute_difference_as_percent_of_the_mean_size": 10.2, "mean_absolute_difference_in_changes_between_atoms_as_percent_of_their_mean_size": 6.2}}, "median minutes for one hole on 32 CPUs, with each functional starting from the last one's orbitals": {"PBEsol": 2.4, "r²SCAN": 3.2, "HSE06": 14.5}, "run_times": ["single points of the ground state in VASP, in PBEsol, then r²SCAN, then HSE06, 3 runs (247 atoms): 1,082 to 2,040 s each on 32 vCPUs (AMD EPYC).", "single points with a core hole in VASP, in PBEsol, then r²SCAN, then HSE06, 15 runs (247 atoms): 913 to 1,587 s each on 32 vCPUs (AMD EPYC, Intel Xeon)."]}